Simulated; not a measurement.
{"formula": "YCd4O(BO3)3", "space_group": "Cm", "property": "relaxed structure and ground state", "method": {"name": "r²SCANh", "program": "dft", "in_general": "The crystal is relaxed with density functional theory in a plane-wave PAW code, using r²SCANh, a hybrid of r²SCAN with a tenth of exact exchange, with spin. DFT starts from a learned potential's guess (PET-MAD or PET-OMat) where that lies near the starting structure, and from the starting structure too where the guess goes far. A few collinear magnetic orders are tried wherever a moment survives, and the relaxation keeps the starting symmetry unless such an order lowers it. All this is at 0 K, for perfectly ordered crystals, without zero-point energy, spin–orbit coupling, a Hubbard U or long-range dispersion forces. Here r²SCAN relaxes each crystal first and searches its magnetic orders. r²SCANh then relaxes it again on a coarser k-mesh, and its energy is corrected to the usual mesh by the change that r²SCAN shows between the two. That leaves an error of about 2 meV per atom in an insulator, and up to 20 in a metal. Where both functionals give a crystal no moments and a gap of over 0.15 eV, and r²SCAN shows that the coarser mesh displaces its structure, that is corrected in the same way."}, "structure": {"cell": {"a": 7.906, "b": 15.698, "c": 3.483, "beta": 100.02}, "sites": [["Y", "2a", 0.0006, 0, -0.0036], ["Cd", "4b", 0.1401, 0.3881, 0.3347], ["Cd", "4b", 0.2617, 0.1839, 0.6348], ["B", "2a", 0.3695, 0, 0.7061], ["B", "4b", 0.4512, 0.3038, 0.0867], ["O", "2a", 0.1951, 0, 0.5839], ["O", "2a", 0.8233, 0, 0.4232], ["O", "4b", 0.0881, 0.1418, 0.0691], ["O", "4b", 0.2903, 0.3241, 0.8914], ["O", "4b", 0.4557, 0.0762, 0.7666], ["O", "4b", 0.4754, 0.2322, 0.3116]], "relaxed_in": "r²SCANh", "starting_structure": "a measured one from the Crystallography Open Database", "before_relaxation": {"space_group": "Cm", "cell": {"a": 7.963, "b": 15.793, "c": 3.471, "beta": 100.09}, "sites": [["Y", "2a", 0, 0, 0], ["Cd", "4b", 0.1462, 0.388, 0.3361], ["Cd", "4b", 0.2625, 0.1785, 0.6401], ["B", "2a", 0.374, 0, 0.7052], ["B", "4b", 0.449, 0.302, 0.0752], ["O", "2a", 0.2026, 0, 0.5902], ["O", "2a", 0.8226, 0, 0.4242], ["O", "4b", 0.0844, 0.1422, 0.0782], ["O", "4b", 0.2881, 0.3209, 0.8862], ["O", "4b", 0.4615, 0.0763, 0.7642], ["O", "4b", 0.4723, 0.2302, 0.3012]]}}, "values": {"volume_Å3_per_atom": 11.82, "density_g_per_cm3": 5.7, "formation_energy_eV_per_atom": -2.263, "band_gap_eV": 3.55, "least_direct_gap_eV": 3.71, "magnetic_order": "none"}, "measured": ["Measured at an unlisted temperature: a = 7.963 Å, b = 15.793 Å, c = 3.471 Å and β = 100.09° (Zou et al., Journal of Materials Chemistry, 2012; COD 7208620). The relaxed volume is 0.9% smaller. In the measured cell, the relaxed fractional coordinates put every atom within 0.09 Å of its measured place."], "notes_on_the_results": {"notes": ["Relaxed YCd₄O(BO₃)₃: space group Cm, 18 atoms in the primitive cell, 11.82 Å³ per atom, 5.70 g/cm³", "Neighbours: Y has 6 O at 2.21 to 2.34 Å [YO₆ octahedron, angles 77 to 103°]. Cd1 has 6 O at 2.26 to 2.34 Å [CdO₆ octahedron, angles 79 to 103°]. Cd2 has 7 O (5 at 2.27 to 2.37 and 2 at 2.69 to 2.76 Å) [1 more O at 2.93 Å]. B1 and B2 have 3 O at 1.36 to 1.39 Å. O1 has 1 B at 1.37 Å and 2 Y at 2.28 and 2.34 Å. O2 has 2 Y at 2.21 and 2.23 Å and 2 Cd at 2.26 Å. O3 has 1 B at 1.39 Å, 2 Cd at 2.29 and 2.31 Å and 1 Y at 2.33 Å. O4 and O5 have 1 B at 1.37 Å and 3 Cd at 2.27 to 2.37 Å. O6 has 1 B at 1.36 Å and 4 Cd (2 at 2.29 to 2.31 and 2 at 2.69 to 2.76 Å). The shortest Cd–B distance is 2.73 Å, Cd–Cd 3.46 Å, Y–Y 3.48 Å and Y–Cd 3.71 Å.", "Formation energy: −2.263 eV per atom, from hcp Y (space group P6_3/mmc, ferromagnetic in the lowest state that our search found in r²SCANh, unlike the real metal; the moments lower it by about 75 meV per atom), hcp Cd (space group P6_3/mmc), α-rhombohedral B (space group R-3m) and O₂ molecules.", "Magnetism: no moments.", "r²SCAN had relaxed the crystal to 11.90 Å³ per atom.", "Band gap (r²SCANh): 3.55 eV, indirect, from the zone-boundary point k = (0, 1, 0) to Γ. The least direct gap is 3.71 eV, at Γ. On this structure r²SCAN's gap is 2.69 eV, and its least direct gap is 2.84 eV. Here k is in the reciprocal axes of the conventional cell."]}, "run_times": {"this_calculation": ["r²SCAN single point, 2 runs (18 atoms): 10 s (24 k-points) and 25 s (48 k-points, spin-polarised) on 4 vCPUs (Intel Xeon).", "r²SCAN single point, 2 runs (18 atoms, 192 k-points): 13 to 15 s each on 16 vCPUs.", "r²SCAN relaxation (18 atoms, 48 k-points, 6 steps): 10 s on 16 vCPUs (Intel Xeon).", "r²SCANh relaxation (18 atoms, 24 k-points, 5 steps): 46 s on 16 vCPUs (Intel Xeon).", "r²SCAN single point with band energies (18 atoms, 48 k-points, bands at 96 k-points): 13 s on 16 vCPUs (Intel Xeon).", "r²SCAN single point with band energies (18 atoms, 48 k-points, bands at 10 k-points): 21 s on 4 vCPUs (Intel Xeon).", "r²SCANh single point with band energies (18 atoms, 48 k-points, bands at 1 k-point): 90 s on 16 vCPUs (Intel Xeon).", "Together these used 54 vCPU-minutes."]}}